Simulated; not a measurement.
{"formula": "Ti8Zn", "space_group": "I4/mmm", "property": "optical response and colour of a metal", "method": {"name": "r²SCAN", "program": "dft", "known_error": "In our tests on 21 metals, its reflectance near 633 nm missed the measured one by 4 percentage points in the median, but by 19 to 28 in copper, TiN and AuAl₂, and in an earlier test by 38 in VN."}, "notes": ["The spectrum is that of independent particles, without local fields or spin–orbit coupling. The free electrons' damping isn't calculated, but taken as 0.1 eV. The transitions between bands are smeared by 0.1 eV, and their lifetimes, which would smooth peaks and dips, are left out.", "A reflectance is a flat surface's at normal incidence, and the colour is that of its mirror reflection in daylight. They and ε are means over polarisations. The film is free-standing and has that mean ε, and the sunlight is AM1.5G. The sphere is far smaller than the wavelength, and a value for a range is a mean over photon energy. The dip is the lowest clear local minimum from 390 to 750 nm, and its place is only rough.", "These are the figures of the magnetic order that is given, and can change much with that order. The plasma energy and colour can be far off if the moments are false. Its magnetic order, with its orbitals, has less symmetry than the structure, and so adds to any difference between polarisations. Domains, or warmth, would average that part out.", "The lowest plasmon is taken as the first energy at which ε₁ rises through zero with an ε₂ under 2, or under 5 if that zero is sharp. The strongest peak of energy loss can lie far higher. Over 8 eV ε₁ often grazes zero, so the plasmon can be many eV wide, and another zero could have counted. Its energy hasn't been tested against measurement."], "caution": "The crystal's structure or ground state is in some doubt; see the notes after the results.", "structure": {"cell": {"a": 8.702, "c": 4.034}, "sites": [["Ti", "8h", 0.3337, 0.3337, 0], ["Ti", "8i", 0.3355, 0, 0], ["Zn", "2a", 0, 0, 0]], "relaxed_in": "r²SCAN", "starting_structure": "a calculated one from the Alexandria database"}, "values": {"unscreened_plasma_energy_of_free_electrons_eV": 1.98, "least_unscreened_plasma_energy_over_polarisations_eV": 1.88, "polarisation_of_plasmon_and_onset": "none, as they are those of the mean ε", "lowest_plasmon_eV": 16.74, "interband_onset_eV": null, "reflectance_percent": {"450 nm": 51, "550 nm": 55, "633 nm": 57, "650 nm": 58}, "permittivity_at_633_nm": {"ε1": -2.4, "ε2": 22}, "dip_in_reflectance": {"wavelength_nm": 430, "reflectance_percent": 49}, "interband_ε2": {"0.5 eV": 99, "0.75 eV": 58, "1 eV": 50, "1.25 eV": 35, "1.5 eV": 28, "2 eV": 22, "3 eV": 16, "5 eV": 5.5}, "plasmonic_quality_−ε1/ε2_at_633_nm": 0.11, "colour_CIELAB": {"L*": 79, "a*": 0, "b*": 4, "C*": 4}, "sunlight_absorbed_by_an_opaque_piece_percent": 40, "daylight_through_a_10_nm_film_percent": 22, "width_of_hyperbolic_range_eV": 0.0, "absorption_of_a_small_sphere_in_water_um2_per_um3": {"400 to 700 nm": 14, "700 to 1350 nm": 4.6}, "mean_interband_ε2_from_800_to_2500_nm": 49}, "ground_state": {"method": "r²SCAN", "program": "dft", "energy_above_hull_meV_per_atom": 53, "magnetic_order": "antiferromagnetic"}, "notes_on_the_results": {"notes": ["The mean ε₁ first rises through zero at 2.85 eV, but with an ε₂ of 15 that is too damped to count as a plasmon. The lowest zero that is sharp, or has little loss, is the plasmon at 16.74 eV.", "Up to 8 eV, the mean ε₂ of the transitions between bands has a local peak of 6.6 at 7.2 eV. It is already over 1 at 0.3 eV, the lowest energy that is looked at, so no onset is given. A clear window, in which it stays under 1 just above the plasmon, is looked for only where the plasmon lies under 5 eV.", "The absorption of a small sphere of it in water has no strong, clear peak between 0.5 and 5 eV, but rises to 82 μm² per μm³ by 5 eV. The sphere's plasmon needs ε₁ near −3.5 and a small ε₂.", "From 0.64 eV to 0.96 eV, ε₁ is negative for one polarisation and positive for another, and that is the widest of several such stretches. But to count as hyperbolic it has to be larger in size than ε₂ in both, and no such range is 0.05 eV wide. Within that stretch it comes nearest at 0.84 eV, where ε is 2.8 + 57i across c and −6.6 + 52i along c.", "The remaining notes are on the crystal's structure and ground state.", "DFT often gives a metal weak moments that the real one lacks, so this one's may not be real."]}, "run_times": {"this_property": ["r²SCAN single point with independent-particle optics (9 atoms, 576 k-points, 288-point k-mesh for the optics, 142 bands, k·p interpolation between the k-points, spin-polarised): 95 s on 16 vCPUs (AMD EPYC)."]}}